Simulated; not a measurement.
{"formula": "CaSnSiS4", "space_group": "P2_1/m", "property": "band gap under pressure", "method": {"name": "r²SCAN+rVV10, from cells of slightly less and more volume with the shape and atoms relaxed, at 0 K", "program": "dft", "known_error": "In our tests of r²SCAN on nine mostly stiff crystals without moments, the gap's dE/d ln V was on average 1.0 eV from the measured one and its dE/dP 7 meV per GPa, though a soft crystal's error per GPa can be many times that."}, "notes": ["Its molecules, chains or layers are only weakly bound to one another, so the modulus, and any slope per GPa, is rough.", "The slopes leave out spin–orbit coupling, which can change them.", "The remaining notes are on the crystal's structure and ground state.", "The gap in r²SCAN+rVV10 is typically 20 to 30% too narrow, by our tests."], "caution": "Some of these results are doubtful; see the notes after them.", "structure": {"cell": {"a": 6.584, "b": 6.489, "c": 7.875, "beta": 107.93}, "sites": [["Ca", "2e", 0.2401, 0.25, 0.068], ["Sn", "2e", 0.2404, 0.25, 0.5967], ["Si", "2e", 0.7642, 0.25, 0.1938], ["S", "2e", 0.5883, 0.25, 0.3727], ["S", "2e", 0.589, 0.25, 0.9178], ["S", "4f", 0.0176, 0.0027, 0.7567]], "relaxed_in": "r²SCAN+rVV10", "starting_structure": "a calculated one from the Alexandria database"}, "values": {"gap_slope_with_pressure_meV_per_GPa": null, "gap_slope_with_log_volume_eV": null, "least_direct_gap_slope_with_log_volume_eV": null, "hydrostatic_bulk_modulus_GPa": 25.2}, "ground_state": {"method": "r²SCAN+rVV10", "program": "dft", "energy_above_hull_meV_per_atom": 55, "band_gap_eV": 2.14, "band_gap_with_spin_orbit_eV": 2.11, "magnetic_order": "none"}, "notes_on_the_results": {"notes": ["With 2% less and more volume (steps of 0.02 in ln V), and the shape and atoms relaxed, the pressure changes by +0.55 and −0.45 GPa, which is a bulk modulus of 25.2 GPa. Each 1% of volume changes a by 0.35%, b by 0.26% and c by 0.40%, and the angles too.", "The r²SCAN+rVV10 gap changes by −46 meV when squeezed and by +62 meV when stretched. Those make no single slope. The squeezed side alone gives a dE/d ln V of 2.31 eV and the stretched side 3.10, and neither counts as a result.", "The least direct gap changes by −12 meV when squeezed and by +34 meV when stretched. Those make no single slope. The squeezed side alone gives a dE/d ln V of 0.62 eV and the stretched side 1.72, and neither counts as a result.", "A small strain leads to a lower energy, so the structure may be unstable, and these results are for it with its symmetry kept."]}, "run_times": {"this_property": ["r²SCAN+rVV10 relaxation in a fixed cell, 9 runs (14 atoms, 120 k-points): from 14 s (4 steps) to 30 s (7 steps) on 16 vCPUs (AMD EPYC), summing to 3.2 min.", "r²SCAN+rVV10 single point with band energies, 3 runs (14 atoms, 30 k-points): from 10 s (bands at 51 k-points) to 10 s (bands at 50 k-points) on 16 vCPUs (AMD EPYC), summing to 30 s.", "Together these used 60 vCPU-minutes."]}}